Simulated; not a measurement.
{"formula": "In3GaF6", "space_group": "Fm-3m", "property": "electric field gradients and quadrupole couplings", "method": {"name": "r²SCAN", "program": "dft", "known_error": "In our tests on 74 crystals, 83 quadrupole couplings of various elements lay typically 10% from the measured ones, and within 25% four times in five, though small ones can be far off."}, "notes": ["The gradients are for atoms at rest. Vzz is the tensor's principal value of largest size. A site's number counts its element's sites in the structure's order.", "Spin–orbit coupling is left out, which can move the gradients at and beside In. In our tests it moved some heavy elements' by next to nothing, and Bi's in Bi₂Se₃ by over half.", "The remaining notes are on the crystal's structure and ground state.", "The gap of a halide in r²SCAN is typically 25 to 35% too narrow, by our tests."], "values": {"sites": {"In1": {"Vzz_1e21_V_per_m2": 0.0}, "In2": {"Vzz_1e21_V_per_m2": 0.0}, "Ga": {"Vzz_1e21_V_per_m2": 0.0}, "F": {"Vzz_1e21_V_per_m2": 7.88, "asymmetry": 0.0, "Vzz_axis": "along ⟨100⟩ (towards a neighbouring Ga)"}}}, "structure": {"cell": {"a": 8.901}, "sites": [["In", "4a", 0, 0, 0], ["In", "8c", 0.25, 0.25, 0.25], ["Ga", "4b", 0.5, 0.5, 0.5], ["F", "24e", 0.287, 0, 0]], "relaxed_in": "r²SCAN", "starting_structure": "a calculated one from the Open Quantum Materials Database"}, "ground_state": {"method": "r²SCAN", "program": "dft", "energy_above_hull_meV_per_atom": 102, "magnetic_order": "none"}, "notes_on_the_results": {"notes": ["Among the atoms of F, Vzz lies along 3 different directions.", "By Löwdin's projections, F's p orbital along the axis of Vzz holds 1.79 electrons, and the two across it 1.92 each on average. These counts move charge from anions to cations, so they compare only between sites with like neighbours, and to about 0.03 electron. In our tests an imbalance of under 0.2 electron followed the gradient poorly."]}, "run_times": {"this_property": ["r²SCAN single point with electric field gradients (10 atoms, 6×6×6 k-mesh): 8 s on 4 vCPUs (AMD EPYC).", "r²SCAN single point (10 atoms, 6×6×6 k-mesh): 7 s on 4 vCPUs (AMD EPYC).", "Together these used 60 vCPU-seconds."]}}